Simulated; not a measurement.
{"property": "adsorption energy", "adsorbate": "NO", "adsorbate_name": "nitric oxide", "adsorbate_formula": "NO", "surface": "bare Pd(111)", "series": ["Adsorption of light diatomic gases on bare Pd(111), changing the molecule", "Adsorption of NO on the close-packed faces of bare metals, changing the metal"], "definition": "The energy of the slab with one adsorbate, less those of the relaxed clean slab and the free adsorbate, so that a negative one means binding. It has no zero-point, thermal or spin–orbit term.", "method": "Plane-wave PAW DFT, with a dipole correction and Gaussian smearing of 0.2 eV, extrapolated to none. r²SCAN+rVV10 relaxed the slabs at a cutoff of 570 eV with a shifted 2×2 mesh, and their energies are single points with a shifted 3×3 mesh. rev-vdW-DF2, vdW-DF2 and RPBE each relaxed the lowest structure and its references again, with no search of its own (so a looser form may be lower in it) and with the slab scaled to its own lattice, at 510 eV (570 for vdW-DF2). The free adsorbate is in a box, at Γ with 0.01 eV of smearing. The DFT code's cutoffs are the middle of a smooth edge, and its single points have its search for lower electronic states. The slab's runs have no spin, though r²SCAN+rVV10 would lower the clean one's free energy at this smearing by 0.43 eV by making it magnetic, which is probably an artefact.", "slab": "The slab was cut from the bulk crystal, with 4 atomic layers. The lowest 2 are held at the bulk's places. Its cell has 64 Pd, and one adsorbate on one side, which is 0.95 per nm².", "search": "The learned potential PET-MAD with D3 and another learned potential proposed poses from 208 starts and 24 further moves. DFT took a few steps in 10 trials, and went on to relax 2. The search was for the whole molecule, and didn't look for its reactions, whose products may lie much lower. Starts were put in contact, so a barrier may lie between the gas and a structure here.", "known_errors": "Against 21 measured energies of atoms, CH₃, CO and NO on late transition metals, most at a higher coverage than ours, r²SCAN+rVV10 failed our check. It missed them by 0.55 eV on average (23% of their mean), always binding too strongly, and changes between like cases by 0.14 eV (38%). The other methods' errors in the energies were 20% in rev-vdW-DF2, 8% in vdW-DF2 and 8% in RPBE. For CO and NO alone r²SCAN+rVV10's error was 51%, and it put CO on another site on 4 of 5 metals where it is measured on top. Against the RPA on its own structures, on Cu, Ru, Mo and TiN, r²SCAN+rVV10 bound molecules more strongly by 0.42 eV on average (44%, in 38 cases), and atoms and radicals by 0.45 eV (12%, in 17). rev-vdW-DF2 did so by 21% and 13%. In 70 random cases, two searches that were at least as thorough as this one differed by over 0.05 eV in five (by up to 1.2 eV, or about 50%), and in a sixth only one of them found a minimum with the molecule whole. So a lower structure is missed in a few per cent or more. In 25 cases, 1.3 to 2 times the area moved the energy by 0.02 eV on average (1%), and 0.19 at most. On ten metallic faces two more held layers moved CO's and O's energies by 0.06 eV on average (2%), and by 0.13 at most.", "adsorption_energy_eV": {"r²SCAN+rVV10": -2.55, "rev-vdW-DF2": -2.45, "vdW-DF2": -1.88, "RPBE": -1.85}, "agreement": "The 4 functionals agree on the sign. They span 0.70 eV, or 27% of r²SCAN+rVV10's value.", "log10_of_the_desorption_rate_per_s": {"about": "Only an estimate, which takes the binding energy for the barrier. Its prefactor of 1e15 per second is assumed, and could be off by two or three powers of ten. Each 0.1 eV of error in the energy is about another, and r²SCAN+rVV10 mostly binds too strongly, so the true rate is probably higher, and may lie outside the range. A reaction may come first.", "150 °C": {"r²SCAN+rVV10": -15, "range_over_the_functionals": [-15, -7]}, "300 °C": {"r²SCAN+rVV10": -7, "range_over_the_functionals": [-7, -1]}}, "in_r²SCAN+rVV10": {"geometry": {"about": "A bond here is a distance within 0.4 Å of the sum of two covalent radii, or 0.3 Å with H.", "binding": "Its N is bonded to 3 Pd of the surface, in a hollow with no atom of the next layer beneath it.", "bonds_to_the_surface": {"adsorbate N to surface Pd": {"ang": [2.0, 2.0, 2.0], "bond_index_ICOBI": [0.46, 0.46, 0.46]}}, "height_of_its_lowest_N_over_the_outermost_Pd_ang": 1.23, "its_most_changed_bonds_free_and_adsorbed_ang": {"N–O": [[1.146, 1.19]]}, "largest_move_in_the_slab_but_for_H_ang": {"Pd": 0.11}, "shortest_distance_to_its_periodic_images_ang": 11.0}, "parts_of_the_energy_eV": {"straining_the_slab": 0.1, "straining_the_adsorbate": 0.09, "joining_the_two_in_those_shapes": -2.74}, "rVV10's_term_within_the_whole_eV": -0.18, "bader_charges_e": {"net_on_the_adsorbate's_atoms": -0.37, "at_its_closest_bonds_before_and_after": {"adsorbate N": [0.45, 0.03], "surface Pd": [-0.03, 0.16]}}, "dipole_of_the_free_adsorbate_debye": 0.18, "work_function_clean_and_covered_eV": [5.33, 5.42], "d_band_centre_of_the_clean_site_from_the_fermi_level_eV": {"Pd": -1.82}, "moments_muB": {"free_adsorbate": 1.0, "clean_slab": 0.0, "slab_with_the_adsorbate": 0.0, "of_which_on_the_adsorbate_by_hirshfeld": 0.0}, "vibrations": {"about": "Harmonic and unscaled. The slab is fixed. Modes against the surface are rough, and those under 100 cm⁻¹ aren't listed.", "free_per_cm": [1957], "adsorbed_per_cm": [1568, 464, 457, 316, 159, 159], "change_of_zero_point_energy_on_adsorption_eV": 0.07}, "other_relaxed_structures": [{"binding": "Its N is bonded to 3 Pd of the surface, in a hollow with an atom of the next layer beneath it.", "closest_bonds": ["adsorbate N to surface Pd, 2.00 Å", "adsorbate N to surface Pd, 2.00 Å"], "energy_from_the_same_zero_eV": -2.47}], "structure": {"about": "In Å, from the slab's nearest atom, with z along the outward normal.", "cell_ang": [[11.004, 0.0, 0.0], [-5.502, 9.529, 0.0], [0.0, 0.0, 24.0]], "adsorbate": ["N -1.41 -0.82 1.16", "O -1.42 -0.81 2.35"], "nearest_atoms_of_the_slab": ["Pd 0.00 0.00 0.00", "Pd -1.42 -2.45 0.00", "Pd -2.83 0.00 0.00", "Pd 1.38 -2.43 -0.10", "Pd -1.41 2.40 -0.10", "Pd -4.20 -2.43 -0.10", "Pd -1.42 0.77 -2.33", "Pd -2.79 -1.61 -2.33", "Pd -0.04 -1.61 -2.33", "Pd -4.17 2.36 -0.09"]}}, "as_the_other_functionals_relaxed_it": {"rev-vdW-DF2": {"lattice_longer_by_percent": 0.6, "bond_from_its_N_to_Pd_ang": 2.02}, "vdW-DF2": {"lattice_longer_by_percent": 5.1, "bond_from_its_N_to_Pd_ang": 2.08}, "RPBE": {"lattice_longer_by_percent": 2.3, "bond_from_its_N_to_Pd_ang": 2.04}}, "orbital_levels_from_the_vacuum_eV": {"about": "An empty level within 1.2 eV of the vacuum is left out.", "r²SCAN+rVV10": {"free_adsorbate": {"highest_filled": -4.91, "lowest_empty": -3.91}}}, "runs_below": "They are those on the slab with its adsorbate, and any that ran out of memory. The references' had like inputs, and are left out with their warnings. The first steps were stopped after six on purpose, which the DFT code can call a failure.", "run_times": ["relaxations with a learned potential, and not DFT (66 atoms): 17 s on one shared H100.", "search for poses with the learned potential PET-MAD-S 1.6.0 and D3 (66 atoms): 488 s on 16 vCPUs (AMD EPYC).", "r²SCAN+rVV10 first steps from several poses in the DFT code, 3 runs (66 atoms): 570 to 856 s each on 8 vCPUs (AMD EPYC, Intel Xeon).", "r²SCAN+rVV10 forces at displaced structures, for vibrations, in the DFT code (66 atoms): 1,324 s on 8 vCPUs (Intel Xeon).", "r²SCAN+rVV10 single point, 2 runs (66 atoms): 936 to 1,166 s each on 8 vCPUs (Intel Xeon).", "rev-vdW-DF2 relaxation (66 atoms): 213 s on 8 vCPUs (Intel Xeon).", "rev-vdW-DF2 single point (66 atoms): 119 s on 8 vCPUs (Intel Xeon).", "vdW-DF2 relaxation (66 atoms): 152 s on 8 vCPUs (AMD EPYC).", "vdW-DF2 single point (66 atoms): 285 s on 8 vCPUs (Intel Xeon).", "RPBE relaxation (66 atoms): 96 s on 8 vCPUs (AMD EPYC).", "RPBE single point (66 atoms): 109 s on 8 vCPUs (AMD EPYC)."]}